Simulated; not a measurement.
{"formula": "CsZn2Br5", "space_group": "P2_1/m", "property": "orbital make-up of the electronic states", "method": {"name": "r²SCAN+rVV10, with Löwdin's projections of the states", "program": "our DFT code", "known_error": "In our tests on 61 crystals, our DFT code and VASP agreed within 0.05 eV on a centre and 1 point on a share nine times in ten, but another choice of orbitals often changes a share by 10 to 60% of itself, and typically moves a centre by 0.1 eV, or by 0.3 for an early metal's d and 0.7 for a metal's p."}, "notes": ["Our DFT code projects the states on free atoms' orbitals, made orthogonal by Löwdin's method, and our own script averages over energy, so counts and shares are approximate.", "A shell's centre is the mean energy of the middle 80% of its filled states, over all its element's atoms, and its marks are the means around their 10% and 90% points. Its count includes its share of the bonds, so a formally empty shell has one too.", "In our tests against measurement (in arXiv:1505.05245 and arXiv:2007.11150), r²SCAN put the d states of Zn and Cd 1.6 to 3.2 eV too high.", "Energies are from the valence-band top, and states are counted down to −17 eV. A shell may have gaps between its marks, so its centre is a mean and needn't be a level. Weight in a distant band can pull a mark far out, and the centre too.", "The shares of the highest filled and the lowest empty state are means over any states that are degenerate with them. Those within 0.3 eV can differ, since a flatter band nearby can outweigh that state.", "The empty d shell of Cs isn't projected on, so the other atoms' shares take in part of that weight.", "These states are calculated without spin–orbit coupling, which would split Br 4p and Cs 5p.", "The remaining notes are on the crystal's structure and ground state.", "The gap of a halide in r²SCAN+rVV10 is typically 25 to 35% too narrow, by our tests."], "caution": "Some of these results are doubtful; see the notes after them.", "values": {"filled_shells": {"Cs 5p": {"electrons_per_atom": 6.0, "centre_eV": -6.38, "lower_mark_eV": -6.4, "upper_mark_eV": -6.2}, "Zn 3d": {"electrons_per_atom": 10.0, "centre_eV": -5.71, "lower_mark_eV": -6.0, "upper_mark_eV": -5.1}, "Br 4p": {"electrons_per_atom": 5.6, "centre_eV": -1.42, "lower_mark_eV": -3.8, "upper_mark_eV": -0.3}}, "shares_within_0.3_eV_of_the_valence_band_top_percent": {"Br 4p": 97, "Zn 3d": 2, "the rest": 2}, "shares_within_0.3_eV_of_the_conduction_band_bottom_percent": {"Br 4p": 21, "Zn 3d": 1, "the rest": 78}, "shares_of_the_highest_filled_state_percent": {"Br 4p": 96, "Zn 3d": 3, "the rest": 2}, "shares_of_the_lowest_empty_state_percent": {"Br 4p": 18, "Zn 3d": 1, "the rest": 81}}, "structure": {"cell": {"a": 8.05, "b": 6.004, "c": 11.215, "beta": 109.36}, "sites": [["Cs", "2e", 0.0219, 0.25, 0.267], ["Zn", "2e", 0.3812, 0.25, 0.0487], ["Zn", "2e", 0.4623, 0.25, 0.6929], ["Br", "2e", 0.0862, 0.25, 0.9382], ["Br", "2e", 0.16, 0.25, 0.6116], ["Br", "2e", 0.5254, 0.25, 0.2673], ["Br", "2e", 0.5957, 0.25, 0.9375], ["Br", "2e", 0.6947, 0.25, 0.6175]], "relaxed_in": "r²SCAN+rVV10", "starting_structure": "a guess, made by putting other elements into another crystal's structure, and relaxing or resizing it with learned potentials"}, "ground_state": {"method": "r²SCAN+rVV10", "program": "our DFT code", "energy_above_hull_meV_per_atom": 49, "magnetic_order": "none"}, "notes_on_the_results": {"notes": ["The highest energy at which Cs 5p holds most of the states is −6.33 eV, and the next band begins 0.30 eV above that.", "The rest of the states lies in shells that aren't named, such as most elements' outer s, or in no orbital, as between the atoms. At the conduction-band bottom it is so large that the named shells are a poor description. Most metals' empty p shells aren't projected on, so their neighbours' counts and shares take in part of that weight."]}, "run_times": {"this_property": ["Our DFT code, r²SCAN+rVV10 single point with density of states (16 atoms, 48 k-points, 432-point k-mesh for the density of states): 2.6 min on 16 vCPUs (Intel Xeon)."]}}